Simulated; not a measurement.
{"formula": "Zr2Te", "space_group": "Pnma", "property": "orbital make-up of the electronic states", "method": {"name": "r²SCAN, with Löwdin's projections of the states", "program": "our DFT code", "known_error": "In our tests on 61 crystals, our DFT code and VASP agreed within 0.05 eV on a centre and 1 point on a share nine times in ten, but another choice of orbitals often changes a share by 10 to 60% of itself, and typically moves a centre by 0.1 eV, or by 0.3 for an early metal's d and 0.7 for a metal's p."}, "notes": ["Our DFT code projects the states on free atoms' orbitals, made orthogonal by Löwdin's method, and our own script averages over energy, so counts and shares are approximate.", "A shell's centre is the mean energy of the middle 80% of its filled states, over all its element's atoms, and its marks are the means around their 10% and 90% points. Its count includes its share of the bonds, so a formally empty shell has one too.", "Energies are from the Fermi level, and states are counted down to −17 eV. A shell may have gaps between its marks, so its centre is a mean and needn't be a level. Weight in a distant band can pull a mark far out, and the centre too.", "Densities of states are of both spins, and are converged to about 5%, except beside narrow peaks and in dips. Those at the Fermi level are averaged over about 0.1 eV, so beside a steep edge they take in its tail.", "The rest of the states lies in shells that aren't named, such as most elements' outer s, or in no orbital, as between the atoms. Most metals' empty p shells aren't projected on, so their neighbours' counts and shares take in part of that weight.", "These states are calculated without spin–orbit coupling, which would split Te 5p."], "values": {"filled_shells": {"Zr 4d": {"electrons_per_atom": 3.3, "centre_eV": -1.91, "lower_mark_eV": -5.9, "upper_mark_eV": -0.4}, "Te 5s": {"electrons_per_atom": 1.6, "centre_eV": -13.11, "lower_mark_eV": -13.6, "upper_mark_eV": -11.7}, "Te 5p": {"electrons_per_atom": 4.2, "centre_eV": -5.0, "lower_mark_eV": -6.3, "upper_mark_eV": -3.3}}, "states_at_the_fermi_level_per_eV_per_atom": 0.63, "mean_states_per_eV_per_atom_in_ranges_from_the_fermi_level": {"−1.5 to 0 eV": 0.85, "−0.3 to 0 eV": 0.57, "0 to 0.3 eV": 0.57, "0 to 1.5 eV": 0.73}, "shares_at_the_fermi_level_percent": {"Zr 4d": 90, "Te 5p": 3, "Te 5s": 1, "the rest": 7}, "states_at_the_fermi_level_per_eV_per_atom_of_its_element": {"Zr 4d": 0.85, "Te 5s": 0.01, "Te 5p": 0.058}}, "structure": {"cell": {"a": 20.027, "b": 3.863, "c": 10.722}, "sites": [["Zr", "4c", 0.0154, 0.25, 0.1089], ["Zr", "4c", 0.1043, 0.25, 0.8533], ["Zr", "4c", 0.1586, 0.25, 0.5425], ["Zr", "4c", 0.276, 0.25, 0.2487], ["Zr", "4c", 0.3545, 0.25, 0.5788], ["Zr", "4c", 0.4673, 0.25, 0.8891], ["Te", "4c", 0.1306, 0.25, 0.2808], ["Te", "4c", 0.2395, 0.25, 0.9636], ["Te", "4c", 0.4271, 0.25, 0.1617]], "relaxed_in": "r²SCAN", "starting_structure": "a calculated one from the Materials Project"}, "ground_state": {"method": "r²SCAN", "program": "our DFT code", "energy_above_hull_meV_per_atom": 1, "magnetic_order": "none"}, "notes_on_the_results": {"notes": ["Within 1.5 eV of the Fermi level the density of states, per eV and atom and averaged over about 0.1 eV, is highest (1.38) at the lower end of that range. Within 1.5 eV of the Fermi level it is lowest (0.42) at +0.30 eV."]}, "run_times": {"this_property": ["Our DFT code, r²SCAN single point with density of states (36 atoms, 108 k-points, 408-point k-mesh for the density of states): 5.8 min on 16 vCPUs (AMD EPYC)."]}}